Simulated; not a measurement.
{"formula": "Ga27As25N2", "space_group": "P1", "property": "electric field gradients and quadrupole couplings", "method": {"name": "r²SCAN", "program": "dft", "known_error": "In our tests on 74 crystals, 83 quadrupole couplings of various elements lay typically 10% from the measured ones, and within 25% four times in five, though small ones can be far off."}, "notes": ["The gradients are for atoms at rest. Vzz is the tensor's principal value of largest size. A coupling is the size of eQVzz/h, for the isotope's tabulated quadrupole moment Q (Stone, IAEA, INDC(NDS)-0833, 2021). A site's number counts its element's sites in the structure's order."], "caution": "Some of these results are doubtful; see the notes after them.", "structure": {"cell": {"a": 6.827, "b": 11.843, "c": 16.241, "alpha": 108.83, "beta": 94.22, "gamma": 106.66}, "sites": [["Ga", "1a", 0, 0, 0], ["Ga", "1a", 0.005, 0.7771, 0.5766], ["Ga", "1a", 0.0441, 0.2537, 0.4523], ["Ga", "1a", 0.0699, 0.5144, 0.889], ["Ga", "1a", 0.1243, 0.7805, 0.3456], ["Ga", "1a", 0.1499, 0.0234, 0.7582], ["Ga", "1a", 0.1917, 0.2962, 0.2286], ["Ga", "1a", 0.2126, 0.5562, 0.6735], ["Ga", "1a", 0.2591, 0.812, 0.1152], ["Ga", "1a", 0.3182, 0.0823, 0.5838], ["Ga", "1a", 0.3308, 0.3274, 0.9962], ["Ga", "1a", 0.3931, 0.5933, 0.4576], ["Ga", "1a", 0.4009, 0.8521, 0.8919], ["Ga", "1a", 0.4479, 0.1089, 0.3432], ["Ga", "1a", 0.4815, 0.3498, 0.7583], ["Ga", "1a", 0.505, 0.9001, 0.6687], ["Ga", "1a", 0.5244, 0.6267, 0.2271], ["Ga", "1a", 0.5962, 0.1507, 0.1204], ["Ga", "1a", 0.6149, 0.3805, 0.5745], ["Ga", "1a", 0.6612, 0.6576, 0.997], ["Ga", "1a", 0.7141, 0.9264, 0.4518], ["Ga", "1a", 0.7398, 0.1815, 0.8907], ["Ga", "1a", 0.7899, 0.4508, 0.3529], ["Ga", "1a", 0.8084, 0.7045, 0.7774], ["Ga", "1a", 0.8335, 0.2269, 0.6674], ["Ga", "1a", 0.8549, 0.9579, 0.2239], ["Ga", "1a", 0.9289, 0.4808, 0.1194], ["As", "1a", 0.0148, 0.3787, 0.9766], ["As", "1a", 0.0763, 0.6492, 0.4355], ["As", "1a", 0.0883, 0.9002, 0.8571], ["As", "1a", 0.1325, 0.1536, 0.3103], ["As", "1a", 0.1541, 0.406, 0.748], ["As", "1a", 0.2092, 0.6773, 0.203], ["As", "1a", 0.2795, 0.1946, 0.0863], ["As", "1a", 0.3216, 0.4477, 0.5386], ["As", "1a", 0.3472, 0.7101, 0.9742], ["As", "1a", 0.3971, 0.9792, 0.4354], ["As", "1a", 0.4203, 0.222, 0.8521], ["As", "1a", 0.4722, 0.4912, 0.3146], ["As", "1a", 0.4891, 0.755, 0.7508], ["As", "1a", 0.5375, 0.0068, 0.2018], ["As", "1a", 0.6102, 0.5227, 0.0847], ["As", "1a", 0.6573, 0.7968, 0.542], ["As", "1a", 0.6817, 0.0472, 0.9783], ["As", "1a", 0.7248, 0.3015, 0.4318], ["As", "1a", 0.7456, 0.5539, 0.8536], ["As", "1a", 0.8043, 0.8224, 0.3113], ["As", "1a", 0.819, 0.0811, 0.747], ["As", "1a", 0.8753, 0.3468, 0.2084], ["As", "1a", 0.8992, 0.5998, 0.6399], ["As", "1a", 0.942, 0.8552, 0.0813], ["As", "1a", 0.9883, 0.1222, 0.5424], ["N", "1a", 0.2452, 0.9448, 0.6452], ["N", "1a", 0.5618, 0.2589, 0.6445]], "relaxed_in": "r²SCAN", "starting_structure": "a calculated one from the Open Quantum Materials Database"}, "values": {"sites": {"Ga1": {"Vzz_1e21_V_per_m2": -0.93, "asymmetry": 0.34, "isotope": "69Ga", "quadrupole_coupling_size_MHz": 3.84, "highest_NQR_line_MHz": 1.96}, "Ga2": {"Vzz_1e21_V_per_m2": 3.76, "asymmetry": 0.07, "isotope": "69Ga", "quadrupole_coupling_size_MHz": 15.5, "highest_NQR_line_MHz": 7.78}, "Ga3": {"Vzz_1e21_V_per_m2": 0.55, "asymmetry": 0.74, "isotope": "69Ga", "quadrupole_coupling_size_MHz": 2.27, "highest_NQR_line_MHz": 1.23}, "Ga4": {"Vzz_1e21_V_per_m2": -0.78, "asymmetry": 0.6, "isotope": "69Ga", "quadrupole_coupling_size_MHz": 3.24, "highest_NQR_line_MHz": 1.71}, "Ga5": {"Vzz_1e21_V_per_m2": -1.21, "asymmetry": 0.48, "isotope": "69Ga", "quadrupole_coupling_size_MHz": 5.0, "highest_NQR_line_MHz": 2.59}, "Ga6": {"Vzz_1e21_V_per_m2": 3.03, "asymmetry": 0.9, "isotope": "69Ga", "quadrupole_coupling_size_MHz": 12.5, "highest_NQR_line_MHz": 7.05}, "Ga7": {"Vzz_1e21_V_per_m2": -0.45, "asymmetry": 0.67, "isotope": "69Ga", "quadrupole_coupling_size_MHz": 1.85, "highest_NQR_line_MHz": 0.993}, "Ga8": {"Vzz_1e21_V_per_m2": 2.39, "asymmetry": 0.55, "isotope": "69Ga", "quadrupole_coupling_size_MHz": 9.87, "highest_NQR_line_MHz": 5.18}, "Ga9": {"Vzz_1e21_V_per_m2": -0.68, "asymmetry": 0.55, "isotope": "69Ga", "quadrupole_coupling_size_MHz": 2.83, "highest_NQR_line_MHz": 1.48}, "Ga10": {"Vzz_1e21_V_per_m2": 2.25, "asymmetry": 0.34, "isotope": "69Ga", "quadrupole_coupling_size_MHz": 9.31, "highest_NQR_line_MHz": 4.75}, "Ga11": {"Vzz_1e21_V_per_m2": -1.33, "asymmetry": 0.81, "isotope": "69Ga", "quadrupole_coupling_size_MHz": 5.49, "highest_NQR_line_MHz": 3.02}, "Ga12": {"Vzz_1e21_V_per_m2": 1.78, "asymmetry": 0.63, "isotope": "69Ga", "quadrupole_coupling_size_MHz": 7.35, "highest_NQR_line_MHz": 3.91}, "Ga13": {"Vzz_1e21_V_per_m2": -0.96, "asymmetry": 0.99, "isotope": "69Ga", "quadrupole_coupling_size_MHz": 3.97, "highest_NQR_line_MHz": 2.29}, "Ga14": {"Vzz_1e21_V_per_m2": -1.26, "asymmetry": 0.3, "isotope": "69Ga", "quadrupole_coupling_size_MHz": 5.22, "highest_NQR_line_MHz": 2.65}, "Ga15": {"Vzz_1e21_V_per_m2": 2.48, "asymmetry": 0.92, "isotope": "69Ga", "quadrupole_coupling_size_MHz": 10.3, "highest_NQR_line_MHz": 5.81}, "Ga16": {"Vzz_1e21_V_per_m2": 2.42, "asymmetry": 0.65, "isotope": "69Ga", "quadrupole_coupling_size_MHz": 10.0, "highest_NQR_line_MHz": 5.35}, "Ga17": {"Vzz_1e21_V_per_m2": -0.44, "asymmetry": 0.38, "isotope": "69Ga", "quadrupole_coupling_size_MHz": 1.82, "highest_NQR_line_MHz": 0.93}, "Ga18": {"Vzz_1e21_V_per_m2": -0.63, "asymmetry": 0.48, "isotope": "69Ga", "quadrupole_coupling_size_MHz": 2.61, "highest_NQR_line_MHz": 1.35}, "Ga19": {"Vzz_1e21_V_per_m2": 3.92, "asymmetry": 0.32, "isotope": "69Ga", "quadrupole_coupling_size_MHz": 16.2, "highest_NQR_line_MHz": 8.24}, "Ga20": {"Vzz_1e21_V_per_m2": -0.68, "asymmetry": 0.47, "isotope": "69Ga", "quadrupole_coupling_size_MHz": 2.82, "highest_NQR_line_MHz": 1.46}, "Ga21": {"Vzz_1e21_V_per_m2": -0.89, "asymmetry": 0.55, "isotope": "69Ga", "quadrupole_coupling_size_MHz": 3.67, "highest_NQR_line_MHz": 1.93}, "Ga22": {"Vzz_1e21_V_per_m2": -1.09, "asymmetry": 0.93, "isotope": "69Ga", "quadrupole_coupling_size_MHz": 4.52, "highest_NQR_line_MHz": 2.57}, "Ga23": {"Vzz_1e21_V_per_m2": -1.17, "asymmetry": 0.96, "isotope": "69Ga", "quadrupole_coupling_size_MHz": 4.83, "highest_NQR_line_MHz": 2.76}, "Ga24": {"Vzz_1e21_V_per_m2": -2.23, "asymmetry": 0.94, "isotope": "69Ga", "quadrupole_coupling_size_MHz": 9.23, "highest_NQR_line_MHz": 5.25}, "Ga25": {"Vzz_1e21_V_per_m2": 2.48, "asymmetry": 0.82, "isotope": "69Ga", "quadrupole_coupling_size_MHz": 10.2, "highest_NQR_line_MHz": 5.67}, "Ga26": {"Vzz_1e21_V_per_m2": -0.32, "asymmetry": 0.72, "isotope": "69Ga", "quadrupole_coupling_size_MHz": 1.31, "highest_NQR_line_MHz": 0.708}, "Ga27": {"Vzz_1e21_V_per_m2": -0.8, "asymmetry": 0.77, "isotope": "69Ga", "quadrupole_coupling_size_MHz": 3.33, "highest_NQR_line_MHz": 1.82}, "As1": {"Vzz_1e21_V_per_m2": 1.18, "asymmetry": 0.51, "Vzz_axis": "towards a neighbouring Ga", "isotope": "75As", "quadrupole_coupling_size_MHz": 8.9, "highest_NQR_line_MHz": 4.64}, "As2": {"Vzz_1e21_V_per_m2": 2.58, "asymmetry": 0.72, "Vzz_axis": "at 84° to its shortest bond (to Ga)", "isotope": "75As", "quadrupole_coupling_size_MHz": 19.4, "highest_NQR_line_MHz": 10.5}, "As3": {"Vzz_1e21_V_per_m2": 3.48, "asymmetry": 0.26, "Vzz_axis": "at 87° to its shortest bond (to Ga)", "isotope": "75As", "quadrupole_coupling_size_MHz": 26.2, "highest_NQR_line_MHz": 13.2}, "As4": {"Vzz_1e21_V_per_m2": 0.95, "asymmetry": 0.8, "Vzz_axis": "at 83° to its shortest bond (to Ga)", "isotope": "75As", "quadrupole_coupling_size_MHz": 7.17, "highest_NQR_line_MHz": 3.95}, "As5": {"Vzz_1e21_V_per_m2": 4.09, "asymmetry": 0.72, "Vzz_axis": "along a", "isotope": "75As", "quadrupole_coupling_size_MHz": 30.7, "highest_NQR_line_MHz": 16.6}, "As6": {"Vzz_1e21_V_per_m2": 1.21, "asymmetry": 0.14, "Vzz_axis": "at 74° to its shortest bond (to Ga)", "isotope": "75As", "quadrupole_coupling_size_MHz": 9.09, "highest_NQR_line_MHz": 4.56}, "As7": {"Vzz_1e21_V_per_m2": 1.78, "asymmetry": 0.14, "Vzz_axis": "at 71° to its shortest bond (to Ga)", "isotope": "75As", "quadrupole_coupling_size_MHz": 13.4, "highest_NQR_line_MHz": 6.72}, "As8": {"Vzz_1e21_V_per_m2": 3.99, "asymmetry": 0.4, "Vzz_axis": "at 85° to its shortest bond (to Ga)", "isotope": "75As", "quadrupole_coupling_size_MHz": 30.0, "highest_NQR_line_MHz": 15.4}, "As9": {"Vzz_1e21_V_per_m2": -0.41, "asymmetry": 0.24, "Vzz_axis": "at 40° to its shortest bond (to Ga)", "isotope": "75As", "quadrupole_coupling_size_MHz": 3.08, "highest_NQR_line_MHz": 1.55}, "As10": {"Vzz_1e21_V_per_m2": 4.05, "asymmetry": 0.22, "Vzz_axis": "towards a neighbouring Ga", "isotope": "75As", "quadrupole_coupling_size_MHz": 30.4, "highest_NQR_line_MHz": 15.3}, "As11": {"Vzz_1e21_V_per_m2": 3.4, "asymmetry": 0.47, "Vzz_axis": "at 81° to its shortest bond (to Ga)", "isotope": "75As", "quadrupole_coupling_size_MHz": 25.6, "highest_NQR_line_MHz": 13.3}, "As12": {"Vzz_1e21_V_per_m2": 1.5, "asymmetry": 0.24, "Vzz_axis": "at 52° to its shortest bond (to Ga)", "isotope": "75As", "quadrupole_coupling_size_MHz": 11.3, "highest_NQR_line_MHz": 5.69}, "As13": {"Vzz_1e21_V_per_m2": 3.34, "asymmetry": 0.3, "Vzz_axis": "at 86° to its shortest bond (to Ga)", "isotope": "75As", "quadrupole_coupling_size_MHz": 25.1, "highest_NQR_line_MHz": 12.8}, "As14": {"Vzz_1e21_V_per_m2": 1.11, "asymmetry": 0.54, "Vzz_axis": "at 79° to its shortest bond (to Ga)", "isotope": "75As", "quadrupole_coupling_size_MHz": 8.33, "highest_NQR_line_MHz": 4.37}, "As15": {"Vzz_1e21_V_per_m2": 1.75, "asymmetry": 0.1, "Vzz_axis": "at 67° to its shortest bond (to Ga)", "isotope": "75As", "quadrupole_coupling_size_MHz": 13.2, "highest_NQR_line_MHz": 6.6}, "As16": {"Vzz_1e21_V_per_m2": 4.38, "asymmetry": 0.55, "Vzz_axis": "at 87° to its shortest bond (to Ga)", "isotope": "75As", "quadrupole_coupling_size_MHz": 32.9, "highest_NQR_line_MHz": 17.3}, "As17": {"Vzz_1e21_V_per_m2": 1.07, "asymmetry": 0.34, "Vzz_axis": "at 83° to its shortest bond (to Ga)", "isotope": "75As", "quadrupole_coupling_size_MHz": 8.03, "highest_NQR_line_MHz": 4.09}, "As18": {"Vzz_1e21_V_per_m2": 3.32, "asymmetry": 0.11, "Vzz_axis": "at 85° to its shortest bond (to Ga)", "isotope": "75As", "quadrupole_coupling_size_MHz": 24.9, "highest_NQR_line_MHz": 12.5}, "As19": {"Vzz_1e21_V_per_m2": 2.35, "asymmetry": 0.97, "Vzz_axis": "at 88° to its shortest bond (to Ga)", "isotope": "75As", "quadrupole_coupling_size_MHz": 17.7, "highest_NQR_line_MHz": 10.1}, "As20": {"Vzz_1e21_V_per_m2": 0.95, "asymmetry": 0.53, "Vzz_axis": "at 23° to its shortest bond (to Ga)", "isotope": "75As", "quadrupole_coupling_size_MHz": 7.12, "highest_NQR_line_MHz": 3.72}, "As21": {"Vzz_1e21_V_per_m2": 4.36, "asymmetry": 0.38, "Vzz_axis": "towards a neighbouring Ga", "isotope": "75As", "quadrupole_coupling_size_MHz": 32.8, "highest_NQR_line_MHz": 16.8}, "As22": {"Vzz_1e21_V_per_m2": 2.11, "asymmetry": 0.54, "Vzz_axis": "at 87° to its shortest bond (to Ga)", "isotope": "75As", "quadrupole_coupling_size_MHz": 15.9, "highest_NQR_line_MHz": 8.32}, "As23": {"Vzz_1e21_V_per_m2": 7.87, "asymmetry": 0.54, "Vzz_axis": "at 86° to its shortest bond (to Ga)", "isotope": "75As", "quadrupole_coupling_size_MHz": 59.2, "highest_NQR_line_MHz": 31.0}, "As24": {"Vzz_1e21_V_per_m2": 1.38, "asymmetry": 0.74, "Vzz_axis": "at 84° to its shortest bond (to Ga)", "isotope": "75As", "quadrupole_coupling_size_MHz": 10.4, "highest_NQR_line_MHz": 5.64}, "As25": {"Vzz_1e21_V_per_m2": 4.95, "asymmetry": 0.22, "Vzz_axis": "towards a neighbouring Ga", "isotope": "75As", "quadrupole_coupling_size_MHz": 37.3, "highest_NQR_line_MHz": 18.8}, "N1": {"Vzz_1e21_V_per_m2": -1.63, "asymmetry": 0.79, "isotope": "14N", "quadrupole_coupling_size_MHz": 0.803, "highest_NQR_line_MHz": 0.762}, "N2": {"Vzz_1e21_V_per_m2": -1.56, "asymmetry": 0.94, "isotope": "14N", "quadrupole_coupling_size_MHz": 0.772, "highest_NQR_line_MHz": 0.759}}}, "ground_state": {"method": "r²SCAN", "program": "dft", "energy_above_hull_meV_per_atom": 58, "magnetic_order": "none"}, "notes_on_the_results": {"notes": ["By Löwdin's projections, As16's p orbital along the axis of Vzz holds 1.19 electrons, and the two across it 1.22 each on average; As23's p orbital along the axis of Vzz holds 1.18 electrons, and the two across it 1.23 each on average; As25's p orbital along the axis of Vzz holds 1.19 electrons, and the two across it 1.22 each on average. These counts move charge from anions to cations, so they compare only between sites with like neighbours, and to about 0.03 electron. In our tests an imbalance of under 0.2 electron followed the gradient poorly.", "Where the asymmetry is near 1, Vzz's sign and axis say little.", "The remaining notes are on the crystal's structure and ground state.", "In r²SCAN, a gap as narrow as this crystal's is often half the real one, or less."]}, "run_times": {"this_property": ["r²SCAN single point with electric field gradients (54 atoms, 48 k-points): 3.0 min on 16 vCPUs (AMD EPYC).", "r²SCAN single point (54 atoms, 48 k-points): 5.4 min on 16 vCPUs (AMD EPYC).", "Together these used 2.3 vCPU-hours."]}}